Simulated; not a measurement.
{"formula": "C7H5ClN2O", "space_group": "P2_1/c", "property": "electric field gradients and quadrupole couplings", "method": {"name": "r²SCAN+rVV10", "program": "dft", "known_error": "In our tests on 74 crystals, 83 quadrupole couplings of various elements lay typically 10% from the measured ones, and within 25% four times in five, though small ones can be far off."}, "notes": ["The gradients are for atoms at rest. Vzz is the tensor's principal value of largest size. A coupling is the size of eQVzz/h, for the isotope's tabulated quadrupole moment Q (Stone, IAEA, INDC(NDS)-0833, 2021). A site's number counts its element's sites in the structure's order.", "Our tests had no ²H, and no ¹⁴N in a molecule. Where water or a CH₃, NH₃ or NH₄ group turns, a measured coupling is an average, and can be far smaller.", "The remaining notes are on the crystal's structure and ground state.", "In a crystal of molecules, the gap in r²SCAN+rVV10 was typically 35 to 45% narrower than by G₀W₀ in our tests."], "caution": "Some of these results are doubtful; see the notes after them.", "structure": {"cell": {"a": 9.281, "b": 3.67, "c": 19.954, "beta": 105.68}, "sites": [["C", "4e", 0.061, 0.182, 0.1186], ["C", "4e", 0.1005, 0.4351, 0.6877], ["C", "4e", 0.1675, 0.14, 0.0831], ["C", "4e", 0.2414, 0.5849, 0.7167], ["C", "4e", 0.294, 0.1301, 0.0065], ["C", "4e", 0.3083, 0.5145, 0.6115], ["C", "4e", 0.3484, 0.6317, 0.6803], ["H", "4e", 0.0474, 0.7001, 0.9055], ["H", "4e", 0.0219, 0.0918, 0.2187], ["H", "4e", 0.2419, 0.172, 0.4083], ["H", "4e", 0.4219, 0.1381, 0.9382], ["H", "4e", 0.4562, 0.7543, 0.7039], ["O", "4e", 0.1589, 0.2352, 0.0152], ["N", "4e", 0.3157, 0.1795, 0.9441], ["N", "4e", 0.3862, 0.5195, 0.5613], ["Cl", "4e", 0.2861, 0.7261, 0.8035]], "relaxed_in": "r²SCAN+rVV10", "starting_structure": "a measured one from the Crystallography Open Database"}, "values": {"sites": {"C1": {"Vzz_1e21_V_per_m2": 2.1, "asymmetry": 0.16}, "C2": {"Vzz_1e21_V_per_m2": 1.75, "asymmetry": 0.25}, "C3": {"Vzz_1e21_V_per_m2": -3.47, "asymmetry": 0.98}, "C4": {"Vzz_1e21_V_per_m2": 3.32, "asymmetry": 1.0}, "C5": {"Vzz_1e21_V_per_m2": -2.75, "asymmetry": 0.26}, "C6": {"Vzz_1e21_V_per_m2": -2.27, "asymmetry": 0.52}, "C7": {"Vzz_1e21_V_per_m2": 1.73, "asymmetry": 0.24}, "H1": {"Vzz_1e21_V_per_m2": 2.99, "asymmetry": 0.06, "isotope": "2H", "quadrupole_coupling_size_MHz": 0.207, "highest_NQR_line_MHz": 0.158}, "H2": {"Vzz_1e21_V_per_m2": 2.91, "asymmetry": 0.08, "isotope": "2H", "quadrupole_coupling_size_MHz": 0.201, "highest_NQR_line_MHz": 0.155}, "H3": {"Vzz_1e21_V_per_m2": 3.81, "asymmetry": 0.16, "isotope": "2H", "quadrupole_coupling_size_MHz": 0.263, "highest_NQR_line_MHz": 0.208}, "H4": {"Vzz_1e21_V_per_m2": 2.54, "asymmetry": 0.24, "isotope": "2H", "quadrupole_coupling_size_MHz": 0.176, "highest_NQR_line_MHz": 0.142}, "H5": {"Vzz_1e21_V_per_m2": 2.9, "asymmetry": 0.07, "isotope": "2H", "quadrupole_coupling_size_MHz": 0.2, "highest_NQR_line_MHz": 0.154}, "O": {"Vzz_1e21_V_per_m2": 14.6, "asymmetry": 0.5, "isotope": "17O", "quadrupole_coupling_size_MHz": 9.06, "highest_NQR_line_MHz": 2.6}, "N1": {"Vzz_1e21_V_per_m2": -7.8, "asymmetry": 0.46, "isotope": "14N", "quadrupole_coupling_size_MHz": 3.86, "highest_NQR_line_MHz": 3.34}, "N2": {"Vzz_1e21_V_per_m2": 5.67, "asymmetry": 0.82, "isotope": "14N", "quadrupole_coupling_size_MHz": 2.8, "highest_NQR_line_MHz": 2.68}, "Cl": {"Vzz_1e21_V_per_m2": 34.3, "asymmetry": 0.06, "Vzz_axis": "towards a neighbouring C", "isotope": "35Cl", "quadrupole_coupling_size_MHz": 67.8, "highest_NQR_line_MHz": 33.9}}}, "ground_state": {"method": "r²SCAN+rVV10", "program": "dft", "energy_above_hull_meV_per_atom": 281, "magnetic_order": "none"}, "notes_on_the_results": {"notes": ["Among the atoms of Cl, Vzz lies along 2 different directions.", "By Löwdin's projections, Cl's p orbital along the axis of Vzz holds 1.28 electrons, and the two across it 1.94 each on average. These counts move charge from anions to cations, so they compare only between sites with like neighbours, and to about 0.03 electron. In our tests such counts followed large changes of a gradient, but not always those of about 10%.", "Where the asymmetry is near 1, Vzz's sign and axis say little."]}, "run_times": {"this_property": ["r²SCAN+rVV10 single point with electric field gradients (64 atoms, 72 k-points): 22 s on 16 vCPUs (AMD EPYC).", "r²SCAN+rVV10 single point (64 atoms, 72 k-points): 35 s on 16 vCPUs (AMD EPYC).", "Together these used 15 vCPU-minutes."]}}